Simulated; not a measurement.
{"material": "amorphous Sr₀.₇Al₀.₃O₀.₉₉N₀.₁₁ on Ge", "family": "amorphous insulators on silicon, germanium and other cubic channels", "design": {"channel": "Ge", "host": "Sr", "guest": "Al", "share": 0.3, "nitrogen": 0.1}, "what": "one periodic stack of amorphous Sr₀.₇Al₀.₃O₀.₉₉N₀.₁₁ and Ge(001), with two interfaces", "formula": "Al19Sr45Ge88N9O76", "method": "A stack is periodic, with two abrupt interfaces on Ge(001), and has no native oxide, interlayer, hydrogen or fixed charge. The insulator has just enough extra anions to take the electrons of the faces' cut bonds. The insulator was melted and quenched between the faces by the learned potential PET-MAD, with every mass set to 25 u, under restraints that keep the channel whole, its back bonds free of anions, the anions apart and the film unpolarised. Then r²SCAN relaxed it for up to about eight steps at one k-point, with the channel's inner planes held, and lined up the two sides by the potentials at their atoms. The insulator's edges are medians over 6 cells of the glass alone, which PET-MAD quenched and r²SCAN relaxed. They are from PBE0 with 1/ε∞ of exact exchange, in one snapshot of PET-MAD's zero-point and 300 K vibrations. The channel's edges are HSE06's at r²SCAN's lattice, with the valence edge raised as spin–orbit coupling raises r²SCAN's. The code is our DFT code, but for the channel's lattice and spin–orbit shift and the glass's ε∞, which are VASP's.", "check_against_measurements": {"summary": "This method failed its check, against internal photoemission from one group on 12 channels and photoemission from seven groups on silicon. Between channels, a change in the insulator's conduction edge over the channel's valence edge was 0.68 eV off (root mean square), where 0.5 was allowed and predicting no change gives 0.70. A change of insulator was 0.69 eV off for electrons, against 0.64, and 0.87 for holes, against 0.92. Without silica, both were about twice as far off as predicting no change. Against internal photoemission, the conduction edges of insulators other than silica lay 0.5 eV too low on silicon, on average, and 0.5 eV too high on germanium. Barriers for holes were 0.7 eV too high on average, and Al₂O₃'s and HfO₂'s on silicon 0.9 to 2.3 eV too high. Nine of the alloy channels weren't compared, SiGe among them. The channel's gap, which the barrier for electrons subtracts, is unchecked, as are the density, the permittivity and the bonds.", "properties": {}}, "caveats": ["The potential feels no long-range field, and it sets where the ions near the interface end up, and so the interface's dipole. Melting eight pairs again in r²SCAN moved their mean barriers by up to 0.7 eV, and the standard errors leave that out.", "A stack has a gap if r²SCAN gives it over 0.3 eV at its one k-point. The others are averaged in, and the mean is unsound if they are the majority.", "By our own rule, a cell is partly crystallised if its cations' strongest Bragg peak is over half a perfect crystal's. Glassy ones have 0.15 to 0.4 of it, and some lie between.", "The hybrid's gaps of these glasses can miss those of real films by about 2 eV either way. Silica's is 9.9 eV against a measured 8.9 (Afanas'ev and Stesmans, 2000)."], "this_stack": {"electron_barrier_ev": 2.276, "hole_barrier_ev": 1.139, "r2scan_gap_at_one_k_point_ev": 0.185}, "mean_of_all_stacks": {"electron_barrier_ev": 1.795, "hole_barrier_ev": 1.622, "percent_with_a_gap": 50.0}, "partly_crystallised": false, "strongest_bragg_peak_of_the_cations": 0.246, "mean_atom_of_the_channel_faces": {"bonds_to_insulator_anions": 2.0, "bonds_to_insulator_cations": 0.0, "bonds_along_the_face": 0.0, "share_with_under_four_bonds": 0.0}, "largest_force_left_ev_angstrom": 0.206, "quench_ps": 13.8, "structure_from_learned_potential": {"lattice_angstrom": [[11.361, 0.0, 0.0], [0.0, 11.361, 0.0], [0.0, 0.0, 36.199]], "sites_fractional": [["Ge", 0.9752, 0.9777, 0.3997], ["Ge", 0.2576, 0.2761, 0.3891], ["Ge", 0.0231, 0.5184, 0.3962], ["Ge", 0.2205, 0.7417, 0.3944], ["Ge", 0.5243, 0.0223, 0.3927], ["Ge", 0.7335, 0.2333, 0.3926], ["Ge", 0.4785, 0.4812, 0.3908], ["Ge", 0.7684, 0.7779, 0.3982], ["Ge", 0.1201, 0.3843, 0.3512], ["Ge", 0.375, 0.1276, 0.3547], ["Ge", 0.1118, 0.8786, 0.355], ["Ge", 0.3736, 0.6355, 0.3558], ["Ge", 0.6205, 0.3701, 0.3529], ["Ge", 0.8785, 0.1211, 0.3562], ["Ge", 0.6332, 0.879, 0.3541], ["Ge", 0.8722, 0.6279, 0.3583], ["Ge", 0.9975, 0.2492, 0.3152], ["Ge", 0.2478, 0.9981, 0.3161], ["Ge", 0.9957, 0.748, 0.3152], ["Ge", 0.2533, 0.5069, 0.3143], ["Ge", 0.4976, 0.2477, 0.3134], ["Ge", 0.7539, 0.0033, 0.3143], ["Ge", 0.5027, 0.7542, 0.3157], ["Ge", 0.7508, 0.5007, 0.3163], ["Ge", 0.125, 0.125, 0.2746], ["Ge", 0.375, 0.375, 0.2746], ["Ge", 0.125, 0.625, 0.2746], ["Ge", 0.375, 0.875, 0.2746], ["Ge", 0.625, 0.125, 0.2746], ["Ge", 0.875, 0.375, 0.2746], ["Ge", 0.625, 0.625, 0.2746], ["Ge", 0.875, 0.875, 0.2746], ["Ge", 0.0, 0.0, 0.2354], ["Ge", 0.25, 0.25, 0.2354], ["Ge", 0.0, 0.5, 0.2354], ["Ge", 0.25, 0.75, 0.2354], ["Ge", 0.5, 0.0, 0.2354], ["Ge", 0.75, 0.25, 0.2354], ["Ge", 0.5, 0.5, 0.2354], ["Ge", 0.75, 0.75, 0.2354], ["Ge", 0.125, 0.375, 0.1962], ["Ge", 0.375, 0.125, 0.1962], ["Ge", 0.125, 0.875, 0.1962], ["Ge", 0.375, 0.625, 0.1962], ["Ge", 0.625, 0.375, 0.1962], ["Ge", 0.875, 0.125, 0.1962], ["Ge", 0.625, 0.875, 0.1962], ["Ge", 0.875, 0.625, 0.1962], ["Ge", 0.0, 0.25, 0.1569], ["Ge", 0.25, 0.0, 0.1569], ["Ge", 0.0, 0.75, 0.1569], ["Ge", 0.25, 0.5, 0.1569], ["Ge", 0.5, 0.25, 0.1569], ["Ge", 0.75, 0.0, 0.1569], ["Ge", 0.5, 0.75, 0.1569], ["Ge", 0.75, 0.5, 0.1569], ["Ge", 0.125, 0.125, 0.1177], ["Ge", 0.375, 0.375, 0.1177], ["Ge", 0.125, 0.625, 0.1177], ["Ge", 0.375, 0.875, 0.1177], ["Ge", 0.625, 0.125, 0.1177], ["Ge", 0.875, 0.375, 0.1177], ["Ge", 0.625, 0.625, 0.1177], ["Ge", 0.875, 0.875, 0.1177], ["Ge", 0.0077, 0.9965, 0.0789], ["Ge", 0.2474, 0.2507, 0.0769], ["Ge", 0.0055, 0.4983, 0.0764], ["Ge", 0.2565, 0.7397, 0.0776], ["Ge", 0.4975, 0.0066, 0.0784], ["Ge", 0.7515, 0.2503, 0.0771], ["Ge", 0.5077, 0.4954, 0.0764], ["Ge", 0.7484, 0.7509, 0.0787], ["Ge", 0.134, 0.3759, 0.0345], ["Ge", 0.3695, 0.1249, 0.0373], ["Ge", 0.1232, 0.8588, 0.0406], ["Ge", 0.385, 0.6162, 0.036], ["Ge", 0.6304, 0.372, 0.0342], ["Ge", 0.8918, 0.1326, 0.0412], ["Ge", 0.6289, 0.8856, 0.0412], ["Ge", 0.8701, 0.6226, 0.04], ["Ge", 0.9915, 0.2673, 0.995], ["Ge", 0.2571, 0.9717, 0.0025], ["Ge", 0.9773, 0.7556, 0.9998], ["Ge", 0.2855, 0.4739, 0.9933], ["Ge", 0.4858, 0.2577, 0.9972], ["Ge", 0.7846, 0.9898, 0.0057], ["Ge", 0.4971, 0.7711, 0.0029], ["Ge", 0.7744, 0.4903, 0.996], ["Sr", 0.8257, 0.2087, 0.8576], ["Sr", 0.607, 0.4096, 0.8898], ["O", 0.6352, 0.2356, 0.5604], ["Sr", 0.78, 0.3863, 0.6834], ["Sr", 0.8351, 0.8967, 0.5682], ["N", 0.6352, 0.6165, 0.6069], ["Al", 0.123, 0.8366, 0.7777], ["Al", 0.4985, 0.5474, 0.6239], ["N", 0.7362, 0.0406, 0.5197], ["Al", 0.2942, 0.9459, 0.5388], ["O", 0.0605, 0.2517, 0.5999], ["Sr", 0.2388, 0.4444, 0.465], ["O", 0.1026, 0.4793, 0.7997], ["O", 0.6114, 0.7923, 0.6705], ["Al", 0.514, 0.7358, 0.8689], ["Sr", 0.7594, 0.5213, 0.446], ["O", 0.7751, 0.7923, 0.9105], ["O", 0.1759, 0.9689, 0.7504], ["Sr", 0.3464, 0.4118, 0.7015], ["O", 0.0928, 0.9004, 0.8848], ["O", 0.1963, 0.2413, 0.432], ["O", 0.3709, 0.061, 0.8001], ["N", 0.2243, 0.8213, 0.6749], ["Al", 0.681, 0.1497, 0.9366], ["O", 0.8724, 0.2061, 0.6621], ["Sr", 0.0185, 0.2753, 0.7942], ["O", 0.3894, 0.7866, 0.8977], ["O", 0.1952, 0.9853, 0.9584], ["Sr", 0.6986, 0.9468, 0.4628], ["Sr", 0.1959, 0.2067, 0.8888], ["Sr", 0.5975, 0.5586, 0.7981], ["O", 0.5454, 0.1702, 0.9614], ["O", 0.782, 0.2987, 0.4339], ["O", 0.2316, 0.5368, 0.9525], ["Al", 0.224, 0.0809, 0.7849], ["Sr", 0.2848, 0.919, 0.8538], ["O", 0.003, 0.7569, 0.5401], ["Sr", 0.4357, 0.8723, 0.6449], ["Sr", 0.5432, 0.028, 0.5612], ["O", 0.1477, 0.3224, 0.5143], ["O", 0.3619, 0.7089, 0.7335], ["Sr", 0.2894, 0.6093, 0.7907], ["Sr", 0.4224, 0.6923, 0.556], ["Sr", 0.0074, 0.4026, 0.5533], ["Sr", 0.0113, 0.5256, 0.7363], ["Al", 0.9121, 0.2427, 0.6167], ["O", 0.2603, 0.3878, 0.8561], ["O", 0.8926, 0.886, 0.988], ["O", 0.2013, 0.5822, 0.6841], ["N", 0.6069, 0.3051, 0.8282], ["N", 0.8673, 0.9887, 0.8662], ["O", 0.983, 0.4623, 0.4398], ["Sr", 0.8129, 0.9332, 0.7871], ["Sr", 0.6779, 0.448, 0.5636], ["O", 0.8477, 0.1246, 0.5902], ["O", 0.1263, 0.0733, 0.8267], ["O", 0.2482, 0.816, 0.4362], ["Al", 0.1023, 0.7993, 0.5754], ["Sr", 0.5367, 0.6331, 0.7107], ["Sr", 0.3317, 0.5589, 0.889], ["Al", 0.5005, 0.4796, 0.4828], ["Sr", 0.348, 0.3151, 0.5431], ["Al", 0.6807, 0.6901, 0.9326], ["O", 0.621, 0.8747, 0.596], ["O", 0.4447, 0.4662, 0.7582], ["Sr", 0.9769, 0.0054, 0.9346], ["O", 0.4443, 0.3329, 0.4863], ["Al", 0.2266, 0.6806, 0.6443], ["O", 0.2534, 0.8228, 0.5665], ["O", 0.7512, 0.5639, 0.9533], ["O", 0.733, 0.2721, 0.9147], ["Sr", 0.9009, 0.5997, 0.6263], ["Sr", 0.0658, 0.1081, 0.5483], ["Sr", 0.9891, 0.251, 0.4614], ["Sr", 0.9605, 0.7356, 0.8691], ["O", 0.0456, 0.9374, 0.5906], ["O", 0.4603, 0.4375, 0.5899], ["O", 0.6484, 0.738, 0.7583], ["O", 0.6461, 0.0373, 0.9045], ["N", 0.8768, 0.8715, 0.4216], ["N", 0.39, 0.5824, 0.498], ["Sr", 0.0192, 0.4783, 0.9316], ["O", 0.8885, 0.3448, 0.7395], ["Sr", 0.5285, 0.0991, 0.8472], ["Al", 0.0159, 0.967, 0.844], ["O", 0.6058, 0.8631, 0.8569], ["Sr", 0.6377, 0.2464, 0.4846], ["Sr", 0.789, 0.7644, 0.7078], ["O", 0.8959, 0.3943, 0.9834], ["Al", 0.2313, 0.9651, 0.7022], ["O", 0.1115, 0.7191, 0.7449], ["O", 0.1047, 0.693, 0.6138], ["O", 0.0445, 0.0361, 0.4392], ["Sr", 0.4422, 0.8737, 0.7663], ["Sr", 0.0584, 0.8265, 0.4784], ["Al", 0.7761, 0.1677, 0.5485], ["O", 0.3669, 0.0904, 0.8867], ["O", 0.7812, 0.0736, 0.9648], ["N", 0.9977, 0.8531, 0.8082], ["O", 0.3698, 0.2364, 0.6682], ["O", 0.3561, 0.3918, 0.405], ["O", 0.8543, 0.389, 0.608], ["O", 0.02, 0.7016, 0.9565], ["O", 0.5982, 0.1757, 0.7043], ["O", 0.5221, 0.4678, 0.666], ["O", 0.6849, 0.7338, 0.4377], ["Sr", 0.5424, 0.2821, 0.6274], ["Sr", 0.21, 0.7764, 0.9367], ["O", 0.0425, 0.2305, 0.9508], ["O", 0.5145, 0.0711, 0.6401], ["Sr", 0.2256, 0.1457, 0.6275], ["O", 0.4273, 0.8938, 0.5188], ["O", 0.108, 0.5766, 0.8774], ["O", 0.3914, 0.3659, 0.9749], ["O", 0.5413, 0.5156, 0.4338], ["Al", 0.1163, 0.4511, 0.8474], ["O", 0.3838, 0.0031, 0.7041], ["Sr", 0.444, 0.759, 0.4611], ["Sr", 0.3798, 0.3158, 0.8014], ["O", 0.8639, 0.9589, 0.7084], ["O", 0.6501, 0.4655, 0.4981], ["O", 0.5925, 0.6288, 0.8976], ["O", 0.8473, 0.1376, 0.7905], ["O", 0.3727, 0.6516, 0.6277], ["O", 0.1342, 0.0572, 0.6786], ["Sr", 0.9758, 0.1355, 0.7173], ["O", 0.1356, 0.6195, 0.4135], ["Al", 0.7309, 0.9187, 0.884], ["O", 0.8707, 0.5752, 0.6895], ["O", 0.2015, 0.2209, 0.7665], ["O", 0.0162, 0.3397, 0.8624], ["O", 0.2592, 0.8145, 0.7993], ["O", 0.18, 0.9761, 0.507], ["O", 0.8732, 0.2681, 0.5245], ["Al", 0.2258, 0.7121, 0.7122], ["Al", 0.4646, 0.1232, 0.6847], ["Sr", 0.4596, 0.9707, 0.9319], ["Sr", 0.6991, 0.2508, 0.764], ["Sr", 0.0143, 0.893, 0.6545], ["O", 0.5811, 0.7648, 0.9623], ["O", 0.3136, 0.0834, 0.5641], ["O", 0.3724, 0.8619, 0.987], ["O", 0.4776, 0.9652, 0.4352], ["Al", 0.6712, 0.7614, 0.6252], ["N", 0.4486, 0.6382, 0.835], ["Sr", 0.2664, 0.0392, 0.4503], ["O", 0.8255, 0.7977, 0.6321], ["O", 0.6349, 0.123, 0.4138], ["Sr", 0.7258, 0.0359, 0.661]]}, "structure_after_r2scan": {"lattice_angstrom": [[11.361, 0.0, 0.0], [0.0, 11.361, 0.0], [0.0, 0.0, 36.199]], "sites_fractional": [["Ge", 0.9753, 0.9743, 0.3969], ["Ge", 0.2579, 0.2725, 0.3885], ["Ge", 0.0224, 0.5152, 0.3944], ["Ge", 0.219, 0.7385, 0.392], ["Ge", 0.5218, 0.0202, 0.3911], ["Ge", 0.7323, 0.2323, 0.391], ["Ge", 0.477, 0.4766, 0.3898], ["Ge", 0.7701, 0.7704, 0.3949], ["Ge", 0.1221, 0.3808, 0.3506], ["Ge", 0.374, 0.126, 0.3538], ["Ge", 0.1122, 0.8759, 0.353], ["Ge", 0.3751, 0.6335, 0.3556], ["Ge", 0.6188, 0.3688, 0.3518], ["Ge", 0.8778, 0.1211, 0.3553], ["Ge", 0.6328, 0.8774, 0.3533], ["Ge", 0.8726, 0.6227, 0.3563], ["Ge", 0.9974, 0.2489, 0.3142], ["Ge", 0.2474, 0.997, 0.3148], ["Ge", 0.9948, 0.7461, 0.3139], ["Ge", 0.2535, 0.5058, 0.3139], ["Ge", 0.4966, 0.2462, 0.3125], ["Ge", 0.7529, 0.0028, 0.3135], ["Ge", 0.5021, 0.7534, 0.3148], ["Ge", 0.7494, 0.4985, 0.315], ["Ge", 0.125, 0.125, 0.2746], ["Ge", 0.375, 0.375, 0.2746], ["Ge", 0.125, 0.625, 0.2746], ["Ge", 0.375, 0.875, 0.2746], ["Ge", 0.625, 0.125, 0.2746], ["Ge", 0.875, 0.375, 0.2746], ["Ge", 0.625, 0.625, 0.2746], ["Ge", 0.875, 0.875, 0.2746], ["Ge", 0.0, 0.0, 0.2354], ["Ge", 0.25, 0.25, 0.2354], ["Ge", 0.0, 0.5, 0.2354], ["Ge", 0.25, 0.75, 0.2354], ["Ge", 0.5, 0.0, 0.2354], ["Ge", 0.75, 0.25, 0.2354], ["Ge", 0.5, 0.5, 0.2354], ["Ge", 0.75, 0.75, 0.2354], ["Ge", 0.125, 0.375, 0.1962], ["Ge", 0.375, 0.125, 0.1962], ["Ge", 0.125, 0.875, 0.1962], ["Ge", 0.375, 0.625, 0.1962], ["Ge", 0.625, 0.375, 0.1962], ["Ge", 0.875, 0.125, 0.1962], ["Ge", 0.625, 0.875, 0.1962], ["Ge", 0.875, 0.625, 0.1962], ["Ge", 0.0, 0.25, 0.1569], ["Ge", 0.25, 0.0, 0.1569], ["Ge", 0.0, 0.75, 0.1569], ["Ge", 0.25, 0.5, 0.1569], ["Ge", 0.5, 0.25, 0.1569], ["Ge", 0.75, 0.0, 0.1569], ["Ge", 0.5, 0.75, 0.1569], ["Ge", 0.75, 0.5, 0.1569], ["Ge", 0.125, 0.125, 0.1177], ["Ge", 0.375, 0.375, 0.1177], ["Ge", 0.125, 0.625, 0.1177], ["Ge", 0.375, 0.875, 0.1177], ["Ge", 0.625, 0.125, 0.1177], ["Ge", 0.875, 0.375, 0.1177], ["Ge", 0.625, 0.625, 0.1177], ["Ge", 0.875, 0.875, 0.1177], ["Ge", 0.0045, 0.9991, 0.0789], ["Ge", 0.2477, 0.2496, 0.0775], ["Ge", 0.0044, 0.4989, 0.078], ["Ge", 0.2549, 0.7414, 0.0779], ["Ge", 0.4955, 0.0062, 0.0785], ["Ge", 0.751, 0.251, 0.077], ["Ge", 0.5057, 0.4948, 0.0769], ["Ge", 0.746, 0.753, 0.0793], ["Ge", 0.1312, 0.3767, 0.0366], ["Ge", 0.3656, 0.1219, 0.0368], ["Ge", 0.1215, 0.8623, 0.0411], ["Ge", 0.3817, 0.6155, 0.0366], ["Ge", 0.6233, 0.3676, 0.0342], ["Ge", 0.8883, 0.1326, 0.0397], ["Ge", 0.6245, 0.8852, 0.0409], ["Ge", 0.8674, 0.6206, 0.0424], ["Ge", 0.9916, 0.2715, 0.996], ["Ge", 0.2528, 0.9705, 0.0006], ["Ge", 0.9728, 0.7563, 0.0034], ["Ge", 0.2804, 0.4726, 0.9946], ["Ge", 0.4791, 0.2519, 0.996], ["Ge", 0.7753, 0.9925, 0.0051], ["Ge", 0.4919, 0.7693, 0.0032], ["Ge", 0.7678, 0.4895, 0.9991], ["Sr", 0.7993, 0.1811, 0.8532], ["Sr", 0.5846, 0.3958, 0.8812], ["O", 0.6188, 0.2075, 0.5532], ["Sr", 0.7577, 0.3594, 0.6787], ["Sr", 0.8197, 0.8639, 0.5641], ["N", 0.6206, 0.5738, 0.6092], ["Al", 0.1025, 0.8007, 0.7742], ["Al", 0.4735, 0.5113, 0.6206], ["N", 0.7293, 0.0071, 0.5172], ["Al", 0.2763, 0.9304, 0.5367], ["O", 0.0366, 0.2167, 0.5981], ["Sr", 0.2341, 0.4401, 0.4651], ["O", 0.0733, 0.4513, 0.7988], ["O", 0.5806, 0.7686, 0.6654], ["Al", 0.4969, 0.7009, 0.8686], ["Sr", 0.758, 0.5144, 0.4465], ["O", 0.7629, 0.7867, 0.9116], ["O", 0.1612, 0.9303, 0.7473], ["Sr", 0.3149, 0.3665, 0.6995], ["O", 0.0682, 0.8635, 0.8792], ["O", 0.1975, 0.2345, 0.431], ["O", 0.3489, 0.0269, 0.7964], ["N", 0.1998, 0.7853, 0.6713], ["Al", 0.6641, 0.1363, 0.9331], ["O", 0.8456, 0.1732, 0.6596], ["Sr", 0.997, 0.2422, 0.7899], ["O", 0.3708, 0.7589, 0.8957], ["O", 0.1951, 0.9808, 0.9561], ["Sr", 0.6997, 0.9393, 0.457], ["Sr", 0.1681, 0.1783, 0.891], ["Sr", 0.5678, 0.5208, 0.7912], ["O", 0.5318, 0.1607, 0.9599], ["O", 0.7804, 0.2929, 0.4328], ["O", 0.2214, 0.5376, 0.9547], ["Al", 0.2023, 0.0477, 0.7805], ["Sr", 0.2636, 0.8924, 0.8506], ["O", 0.9932, 0.7425, 0.5352], ["Sr", 0.4044, 0.8432, 0.638], ["Sr", 0.5302, 0.9989, 0.5573], ["O", 0.1366, 0.3113, 0.5118], ["O", 0.3322, 0.6725, 0.732], ["Sr", 0.2671, 0.5715, 0.7898], ["Sr", 0.4133, 0.6805, 0.5537], ["Sr", 0.9972, 0.3744, 0.5546], ["Sr", 0.9827, 0.497, 0.7343], ["Al", 0.8878, 0.2099, 0.6145], ["O", 0.2328, 0.3555, 0.855], ["O", 0.8773, 0.8782, 0.9921], ["O", 0.1789, 0.5464, 0.6797], ["N", 0.5846, 0.2729, 0.8226], ["N", 0.8426, 0.9591, 0.8594], ["O", 0.9818, 0.4576, 0.4374], ["Sr", 0.7914, 0.9052, 0.7804], ["Sr", 0.6585, 0.4172, 0.5622], ["O", 0.8223, 0.0941, 0.5876], ["O", 0.1039, 0.0368, 0.8212], ["O", 0.2469, 0.8142, 0.4334], ["Al", 0.0879, 0.7768, 0.5727], ["Sr", 0.4988, 0.6037, 0.7031], ["Sr", 0.2987, 0.5299, 0.8876], ["Al", 0.4951, 0.4704, 0.4811], ["Sr", 0.3354, 0.2825, 0.5398], ["Al", 0.6717, 0.6797, 0.933], ["O", 0.573, 0.8195, 0.5874], ["O", 0.4107, 0.4295, 0.7558], ["Sr", 0.9309, 0.9289, 0.9272], ["O", 0.4351, 0.3247, 0.4838], ["Al", 0.2035, 0.6464, 0.6406], ["O", 0.2397, 0.8092, 0.566], ["O", 0.7507, 0.5655, 0.9571], ["O", 0.7091, 0.2585, 0.9097], ["Sr", 0.8697, 0.5728, 0.6232], ["Sr", 0.0327, 0.0778, 0.5457], ["Sr", 0.9894, 0.2439, 0.4604], ["Sr", 0.9454, 0.6947, 0.8566], ["O", 0.0262, 0.9107, 0.5897], ["O", 0.4425, 0.4038, 0.5856], ["O", 0.611, 0.7017, 0.7528], ["O", 0.6305, 0.0219, 0.9008], ["N", 0.8791, 0.8645, 0.4176], ["N", 0.3867, 0.5779, 0.494], ["Sr", 0.007, 0.4843, 0.9371], ["O", 0.8634, 0.3175, 0.735], ["Sr", 0.5069, 0.071, 0.8427], ["Al", 0.9919, 0.935, 0.8384], ["O", 0.5804, 0.8351, 0.8565], ["Sr", 0.6267, 0.236, 0.4811], ["Sr", 0.7533, 0.7318, 0.704], ["O", 0.8848, 0.3901, 0.9867], ["Al", 0.2074, 0.9284, 0.6987], ["O", 0.0867, 0.6848, 0.7413], ["O", 0.084, 0.6624, 0.6086], ["O", 0.0422, 0.0324, 0.4366], ["Sr", 0.4136, 0.8403, 0.7617], ["Sr", 0.0519, 0.8121, 0.4739], ["Al", 0.7605, 0.1387, 0.5446], ["O", 0.3452, 0.0656, 0.8831], ["O", 0.7661, 0.059, 0.9613], ["N", 0.973, 0.8198, 0.8026], ["O", 0.3443, 0.1955, 0.6636], ["O", 0.3508, 0.3928, 0.4036], ["O", 0.8344, 0.3582, 0.6063], ["O", 0.0118, 0.7103, 0.959], ["O", 0.5716, 0.1395, 0.7006], ["O", 0.4864, 0.4296, 0.6628], ["O", 0.6885, 0.724, 0.4344], ["Sr", 0.5147, 0.248, 0.6248], ["Sr", 0.206, 0.766, 0.9379], ["O", 0.0508, 0.2593, 0.9521], ["O", 0.4966, 0.0357, 0.6356], ["Sr", 0.1976, 0.1045, 0.624], ["O", 0.4059, 0.8819, 0.5143], ["O", 0.0765, 0.5371, 0.8764], ["O", 0.3837, 0.3641, 0.976], ["O", 0.5452, 0.501, 0.4324], ["Al", 0.0868, 0.4119, 0.846], ["O", 0.3599, 0.9655, 0.6991], ["Sr", 0.4402, 0.7547, 0.4591], ["Sr", 0.3539, 0.2803, 0.8], ["O", 0.8363, 0.9238, 0.7068], ["O", 0.6435, 0.4517, 0.4971], ["O", 0.5909, 0.6117, 0.8982], ["O", 0.8283, 0.1067, 0.7832], ["O", 0.3506, 0.6184, 0.6235], ["O", 0.1064, 0.0197, 0.6763], ["Sr", 0.948, 0.1043, 0.7144], ["O", 0.1303, 0.6204, 0.4116], ["Al", 0.7075, 0.8967, 0.8797], ["O", 0.8465, 0.5495, 0.6862], ["O", 0.181, 0.1875, 0.7618], ["O", 0.9918, 0.2932, 0.8565], ["O", 0.2341, 0.7749, 0.7985], ["O", 0.1618, 0.9612, 0.5053], ["O", 0.8659, 0.2368, 0.5232], ["Al", 0.1998, 0.6751, 0.7086], ["Al", 0.441, 0.0849, 0.6803], ["Sr", 0.445, 0.9522, 0.9277], ["Sr", 0.6751, 0.22, 0.7591], ["Sr", 0.9875, 0.8569, 0.653], ["O", 0.5671, 0.7541, 0.9614], ["O", 0.3017, 0.0657, 0.5615], ["O", 0.3666, 0.8583, 0.987], ["O", 0.4759, 0.9651, 0.4337], ["Al", 0.6403, 0.7283, 0.621], ["N", 0.436, 0.5878, 0.8376], ["Sr", 0.2619, 0.0313, 0.4508], ["O", 0.7928, 0.7739, 0.6268], ["O", 0.6333, 0.121, 0.4109], ["Sr", 0.7012, 0.003, 0.6595]]}, "definitions": "The barrier for holes is the channel's valence edge less the insulator's, and that for electrons is the insulator's conduction edge less the channel's. By our own rule, the glass's valence edge passes over one filled level for every 20 anions, which in oxides usually puts it 0.2 to 0.7 eV under the highest, and with nitrogen can put it further. Its conduction edge passes over up to as many empty levels that are spread over fewer than ten atoms.", "run_times": ["r²SCAN and HSE06 on the channel's crystal in our DFT code (8 atoms): 44 s on 16 vCPUs (Intel Xeon).", "melt, quench and vibrations of the glass with PET-MAD, 6 runs (111 atoms): 1,860 to 1,926 s each on 4 vCPUs (AMD EPYC).", "r²SCAN relaxation of the glass in our DFT code, 6 runs (111 atoms): 168 to 1,199 s each on 16 vCPUs (Intel Xeon).", "levels of the glass in our DFT code, once with HSE06 and twice with dielectric-dependent PBE0, 6 runs (111 atoms): 402 to 811 s each on 16 vCPUs (Intel Xeon).", "melt and quench of the insulator on the channel with PET-MAD, 10 runs (237 atoms): 472 to 1,606 s each on 16 vCPUs (AMD EPYC, Intel Xeon).", "r²SCAN relaxation of the stack in our DFT code, 10 runs (237 atoms): 484 to 1,150 s each on 16 vCPUs (AMD EPYC, Intel Xeon)."]}